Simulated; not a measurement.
{"formula": "LiTlMn2Cl6", "space_group": "C2/c", "property": "altermagnetism and spin splitting", "method": {"name": "r²SCAN+U+rVV10 (U = 1.7 eV on Mn)", "program": "dft", "known_error": "Its classing of a given order agreed with a second analysis for all 137 antiferromagnets in our tests, and r²SCAN overstated the largest splitting by 40% in the one metal that we set against photoemission (Yang et al., arXiv:2405.12575)."}, "notes": ["These values belong to the calculated collinear order, which may well not be the real one, and another order would have others.", "In the calculated order, spins are opposed in all of the Mn–Mn pairs at 4.06 Å and in none at 4.94 Å. The real crystal's pattern can be another.", "The remaining notes are on the crystal's structure and ground state.", "In our tests on five chlorides and bromides, the gap in r²SCAN with a U was up to 1.5 eV too narrow.", "With spin–orbit coupling a gap in r²SCAN+U+rVV10 is usually too narrow, so it needn't be nearer the real one than the gap without.", "r²SCAN+U+rVV10 can choose the wrong magnetic order, or give one to a crystal that really has none."], "caution": "Some of these results are doubtful; see the notes after them.", "structure": {"cell": {"a": 13.253, "b": 11.876, "c": 7.495, "beta": 112.15}, "sites": [["Li", "4e", 0, 0.1769, 0.25], ["Tl", "4e", 0, 0.8402, 0.25], ["Mn", "8f", 0.186, 0.4343, 0.6946], ["Cl", "8f", 0.1231, 0.2703, 0.5139], ["Cl", "8f", 0.1216, 0.057, 0.1672], ["Cl", "8f", 0.13, 0.4138, 0.9658]], "relaxed_in": "r²SCAN+U+rVV10 (U = 1.7 eV on Mn)", "starting_structure": "a calculated one from the Alexandria database"}, "values": {"is_altermagnet": true, "largest_spin_moment_within_a_sphere_μB": 4.32, "wave_type": "d", "mean_splitting_in_the_top_1_eV_of_filled_states_eV": 0.036, "mean_splitting_in_the_bottom_1_eV_of_empty_states_eV": 0.022, "largest_splitting_in_those_filled_states_eV": 0.202, "is_clearly_below_other_sorts_of_order": false, "best_other_order_less_best_altermagnet_meV_per_magnetic_atom": -0.1}, "ground_state": {"method": "r²SCAN+U+rVV10", "program": "dft", "energy_above_hull_meV_per_atom": 102, "magnetic_order": "antiferromagnetic"}, "notes_on_the_results": {"notes": ["It is an altermagnet, of d-wave type. No translation or inversion takes one spin's atoms to the other's, but a twofold rotation does. So the two spins' bands are split, with a sign that changes across two surfaces through Γ. Of the orders that were searched, the best that isn't an altermagnet lies within 0.5 meV per Mn of it, which is too close to rank. That compares the best order of each sort on the structure and k-points of the search's rougher runs, and so leaves out what each gains by relaxing. An order that alternates from cell to cell is no altermagnet. For each of the 5 distinct ways to double the cell, the one that is most like this order was also run, with no atom moved from this order's own relaxed structure. The lowest of those, which alternates across the (110) planes, lies within 0.5 meV per Mn of it, which is too close to rank. The energy that is given for the best other order counts the lowest of the doubled cells too.", "The splittings leave out spin–orbit coupling, and are between each band and the same band of the other spin at its k-point. A mean splitting is over a mesh of 251 k-points that is skewed to keep off the planes where symmetry allows no splitting. The largest splitting found in the top 1 eV of the filled states is 0.20 eV, between −0.91 and −0.71 eV from the valence top, at the zone-boundary point k = (0.5, 0.5, −0.5). Bands are paired in order of energy, which understates a splitting where they cross. Here k is in the reciprocal axes of the conventional cell.", "The remaining notes are on the crystal's structure and ground state.", "The crystal's relaxation moved far from the starting structure."]}, "run_times": {"this_property": ["r²SCAN+U+rVV10 single point with band energies (20 atoms, 75 k-points, bands at 125 k-points, spin-polarised): 79 s on 16 vCPUs (Intel Xeon).", "r²SCAN+U+rVV10 single point, 6 runs (spin-polarised): from 23 s (20 atoms, 4×4×4 k-mesh) to 71 s (40 atoms, 32 k-points) on 16 vCPUs (Intel Xeon), summing to 3.9 min.", "Together these used 84 vCPU-minutes."]}}